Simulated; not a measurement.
{"formula": "Sn3Te2S", "space_group": "Immm", "property": "band gap", "method": {"name": "HSE06, without phonons or spin–orbit coupling, but for the values that name the coupling", "program": "dft", "known_error": "In our tests HSE06 closed several narrow gaps, of up to 0.3 eV, and an optical one of 0.75 eV. A zero can also be false where the real crystal has a lower symmetry."}, "notes": ["The calculation keeps the crystal's symmetry, so it could miss a gap that needs orbitals or charges to order, or atoms to pair.", "The change that spin–orbit coupling makes to the gap is from HSE06 made self-consistent with it.", "A gap that the coupling opens usually lies between inverted bands.", "The remaining notes are on the crystal's structure and ground state.", "The ground state's two gaps alone don't show whether spin–orbit coupling has inverted the bands."], "caution": "The crystal's structure or ground state is in some doubt; see the notes after the results.", "structure": {"cell": {"a": 4.342, "b": 6.194, "c": 13.003}, "sites": [["Sn", "2a", 0, 0, 0], ["Sn", "4i", 0, 0, 0.3506], ["Te", "4j", 0.5, 0, 0.1737], ["S", "2d", 0.5, 0, 0.5]], "relaxed_in": "r²SCAN+rVV10", "starting_structure": "a calculated one from the Alexandria database"}, "values": {"band_gap_eV": 0.0, "band_gap_with_spin_orbit_eV": 0.12}, "ground_state": {"method": "r²SCAN+rVV10", "program": "dft", "energy_above_hull_meV_per_atom": 71, "band_gap_eV": 0.0, "band_gap_with_spin_orbit_eV": 0.1, "magnetic_order": "none"}, "notes_on_the_results": {"notes": ["The bands touch, cross or nearly do, so any gap is under 0.05 eV.", "The band edges aren't followed once the gap has closed, so how far the bands overlap or have crossed is unknown.", "The remaining notes are on the crystal's structure and ground state.", "The ground state's bands, in r²SCAN+rVV10, touch or overlap only slightly, and that functional can close a real gap."]}, "run_times": {"this_property": ["HSE06 single point with band energies (6 atoms, 72 k-points, bands at 11 k-points): 29 s on 16 vCPUs (AMD EPYC).", "HSE06+SOC single point with band energies, 4 runs (6 atoms, 72 k-points): from 2.9 min (bands at 4 k-points) to 3.5 min (bands at 10 k-points) on 16 vCPUs (AMD EPYC), summing to 13 min.", "Together these used 3.6 vCPU-hours."]}}